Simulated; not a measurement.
{"formula": "SrTaGe3", "space_group": "P6_3/mmc", "property": "relaxed structure and formation energy", "method": {"name": "r²SCAN", "program": "dft", "known_error": "On alloys and other crystals with few anions or none in our tests, it missed measured formation enthalpies by 0.05 eV per atom and volumes by 1.5% on average. Its competing phases and elements may have used any of our builds. Put on one zero, their energies agreed within 0.13 meV per atom in nine of ten, but about one magnetic run in fifty ended in another state."}, "notes": ["A learned potential took the relaxation's first steps, and DFT finished it. No distortion of lower symmetry was looked for, except any that an order of spins or orbitals brings, so the crystal may be unstable against one.", "The values with spin–orbit coupling rest on a further run, with no atom moved. All the others leave it out.", "The hull is built from a list of measured and predicted phases of these elements, in the same method. Most of those were relaxed by a learned potential and then loosely by DFT, which in a few left the potential's cell as it was.", "In our tests the cohesive energies of 22 transition metals missed by 0.4 eV per atom on average, and a compound carries its elements' errors in proportion.", "The states at the Fermi level are averaged over about 0.1 eV.", "Our list of phases has no other structure of this formula, so none was compared."], "structure": {"cell": {"a": 6.381, "c": 5.974}, "sites": [["Sr", "2c", "1/3", "2/3", 0.25], ["Ta", "2a", 0, 0, 0], ["Ge", "6h", 0.801, 0.602, 0.25]], "relaxed_in": "r²SCAN", "before_relaxation": {"source": "a calculated one from the Alexandria database", "space_group": "P6_3/mmc", "cell": {"a": 6.44, "c": 5.983}, "sites": [["Sr", "2c", "1/3", "2/3", 0.25], ["Ta", "2a", 0, 0, 0], ["Ge", "6h", 0.8014, 0.6028, 0.25]]}}, "values": {"formation_energy_eV_per_atom": -0.431, "energy_above_hull_meV_per_atom": 46, "cohesive_energy_eV_per_atom": 4.71, "band_gap_eV": 0.0, "states_at_fermi_level_per_eV_per_atom": 0.24, "unenhanced_sommerfeld_coefficient_mJ_per_K2_per_mol_of_atoms": 0.57, "density_g_per_cm3": 7.67, "volume_Å3_per_atom": 21.07, "magnetic_order": "none", "formation_energy_with_spin_orbit_eV_per_atom": -0.433, "band_gap_with_spin_orbit_eV": 0.0, "states_at_fermi_level_with_spin_orbit_per_eV_per_atom": 0.24, "dimensions_of_bonding": 3, "is_polar": false, "nearest_neighbours_Å": {"Ge–Ge": 2.57, "Ta–Ge": 2.66, "Sr–Ge": 3.21}, "neighbours": {"Sr": "12 Ge (6 at 3.21 and 6 at 3.34 Å) [distorted anticuboctahedron]", "Ta": "6 Ge at 2.66 Å and 2 Ta at 2.99 Å", "Ge": "2 Ge at 2.57 Å, 2 Ta at 2.66 Å and 4 Sr (2 at 3.21 and 2 at 3.34 Å)"}, "shortest_distances_of_other_pairs_Å": {"Sr–Ta": 3.98}, "lowest_mixture_of_other_formulas": [{"formula": "SrGe2", "space_group": "P-3m1", "share_of_atoms": 0.6, "formation_energy_eV_per_atom": -0.572, "structure_is_from": "the Materials Project"}, {"formula": "Ta5Ge3", "space_group": "I4/mcm", "share_of_atoms": 0.32, "formation_energy_eV_per_atom": -0.418, "structure_is_from": "our own calculations"}, {"formula": "Ge", "share_of_atoms": 0.08}], "energy_above_that_mixture_meV_per_atom": 46}, "notes_on_the_results": {"notes": ["The formation energy is relative to fcc Sr (ferromagnetic in r²SCAN, unlike the real metal; the moments lower that metal by about 8 meV per Sr atom), bcc Ta and diamond Ge.", "No moments survive from a start with parallel spins.", "Its electrons could fill whole bands, but these overlap the next by at least 1.43 eV."]}, "run_times": {"relaxation_and_ground_state": ["The learned potential PET-MAD, first guess at the structure, which DFT may not use (10 atoms): 17 s on 4 vCPUs (AMD EPYC).", "r²SCAN single point, 4 runs (10 atoms): from 8 s (6×6×6 k-mesh, light settings) to 15 s (576 k-points) on 4 vCPUs (AMD EPYC), summing to 49 s.", "r²SCAN relaxation (10 atoms, 252 k-points, 5 steps): 9 s on 16 vCPUs (AMD EPYC).", "r²SCAN single point with band energies (10 atoms, 252 k-points, bands at 120 k-points): 10 s on 16 vCPUs (AMD EPYC).", "r²SCAN single point with density of states (10 atoms, 5×5×5 k-mesh, 10×10×10 k-mesh for the density of states): 17 s on 4 vCPUs (AMD EPYC).", "r²SCAN+SOC single point with density of states (10 atoms, 5×5×5 k-mesh, 10×10×10 k-mesh for the density of states): 22 s on 16 vCPUs (AMD EPYC).", "Together these used 16 vCPU-minutes."]}}